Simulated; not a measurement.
{"material": "monolayer PtSe₂ on PdTe₂", "family": "contacts to monolayer semiconductors", "design": {"channel": "PtSe2", "contact": "PdTe2", "face": null}, "system": "monolayer PtSe₂ on PdTe₂", "channel": "PtSe₂", "contact": "PdTe₂", "contact_structure": "1T", "contact_face": "(0001)", "method": "One unstrained sheet on a slab of the contact, relaxed in r²SCAN+rVV10 by our DFT code, with 0.1 eV of Gaussian smearing, from a structure that the learned potential PET-MAD had chosen and relaxed. The free sheet's HSE06 band edges, with spin–orbit shifts from r²SCAN in VASP, are placed by the electrostatic potential at the sheet's innermost atoms. The values are the cells' weighted mean.", "check_against_measurements": {"summary": "Against published spectra of 18 monolayers on clean conductors (such as those of Bruix et al.), hole barriers were 0.20 eV off (root mean square, and 0.64 at worst), and the change from one channel to another 0.13 eV off, while three monolayer transistors' electron barriers (Xing et al. and Liu et al.) were 0.16 to 0.63 eV under the calculated ones. The change from one contact to another is much less sure: in those spectra it was 0.23 eV off, no better than predicting no change (0.20), and in devices, mostly of thicker flakes that were calculated as one sheet, it was 0.34 eV off against 0.42, a gain that rests on one laboratory's series, with only 5 of 14 large calculated changes measured at half their size or more. One more measured contact gave no result, as its relaxation didn't settle. A later comparison, with one spectrum each of MoSSe, WSSe, PtTe₂, phosphorene, arsenene and PbI₂ (such as that of Sakano et al.), was worse: their hole barriers were 0.38 eV off (0.73 for phosphorene), and a change of channel 0.41 eV, against 0.73 for predicting none. Beyond those, only the dichalcogenides of Mo and W, PtSe₂, InSe and GaSe were compared. The other properties, the metallic compounds and most of the other contacts weren't.", "properties": {"electron barrier": {"bar": "missed, with an error of 0.23 eV in a change of contact in spectra, against 0.20 for predicting no change, though it met the bar in devices and, over all the spectra, for a change of channel", "least_change_taken_as_resolved": "0.45 eV"}, "hole barrier": {"bar": "missed, with an error of 0.23 eV in a change of contact in spectra, against 0.20 for predicting no change, though it met the bar in devices and, over all the spectra, for a change of channel", "least_change_taken_as_resolved": "0.45 eV"}}, "failed": {"a barrier's change between two contacts, against spectra": "an error in a change of 0.23 eV, against a bar of 0.40 and 0.20 for predicting no change, though it beat that against devices"}}, "limits": "This is an ideal, clean and static contact to an undoped sheet, unlike a metal that is evaporated straight onto one. The free sheet's edges are moved rigidly, which leaves out the contact's screening of the gap and the mixing of their states. Barriers read from transistors can be far lower. Only pure Fe, Co and Ni have spin, and no charge density wave is looked for. The sheet can shift one thin slab's work function by up to about 0.3 eV.", "definitions": "The electron barrier is the sheet's conduction edge less the Fermi level, and the hole barrier the Fermi level less its valence edge. The spacing is between the two facing planes of atoms. The work of separation parts the two without letting either relax.", "free_sheet": {"structure": "1T", "lattice_A": [3.684, 3.684], "ionisation_energy_eV": 5.874, "electron_affinity_eV": 4.133}, "values": {"electron_barrier_eV": 0.751, "hole_barrier_eV": 0.991, "work_function_of_slab_underside_eV": 4.801, "vacuum_level_change_on_adding_sheet_eV": 0.075, "rigid_work_of_separation_J_per_m2": 0.294, "spacing_between_outer_planes_A": 3.239}, "cells": [{"contact_thickness": "2 layers", "contact_strains": [0.0093, 0.0093], "area_A2": 188.1, "weight": 0.48, "values": {"electron_barrier_eV": 0.763, "hole_barrier_eV": 0.978, "work_function_of_slab_underside_eV": 4.807, "vacuum_level_change_on_adding_sheet_eV": 0.081, "rigid_work_of_separation_J_per_m2": 0.299, "spacing_between_outer_planes_A": 3.194}, "largest_force_eV_per_A": 0.02, "structure_from_learned_potential": {"cell_A": [[14.738, 0.0, 0.0], [-7.369, 12.763, 0.0], [0.0, 0.0, 27.83]], "symbols": ["Pt", "Se", "Se", "Pt", "Se", "Se", "Pt", "Se", "Se", "Pt", "Se", "Se", "Pt", "Se", "Se", "Pt", "Se", "Se", "Pt", "Se", "Se", "Pt", "Se", "Se", "Pt", "Se", "Se", "Pt", "Se", "Se", "Pt", "Se", "Se", "Pt", "Se", "Se", "Pt", "Se", "Se", "Pt", "Se", "Se", "Pt", "Se", "Se", "Pt", "Se", "Se", "Te", "Te", "Te", "Te", "Te", "Te", "Te", "Te", "Te", "Te", "Te", "Te", "Te", "Pd", "Pd", "Pd", "Pd", "Pd", "Pd", "Pd", "Pd", "Pd", "Pd", "Pd", "Pd", "Pd", "Te", "Te", "Te", "Te", "Te", "Te", "Te", "Te", "Te", "Te", "Te", "Te", "Te", "Te", "Te", "Te", "Te", "Te", "Te", "Te", "Te", "Te", "Te", "Te", "Te", "Te", "Pd", "Pd", "Pd", "Pd", "Pd", "Pd", "Pd", "Pd", "Pd", "Pd", "Pd", "Pd", "Pd", "Te", "Te", "Te", "Te", "Te", "Te", "Te", "Te", "Te", "Te", "Te", "Te", "Te"], "positions_A": [[1.323, 5.391, 19.442], [1.292, 7.548, 20.721], [3.156, 6.435, 18.076], [-0.532, 8.6, 19.338], [-0.545, 10.723, 20.665], [1.321, 9.665, 18.013], [-2.383, 11.78, 19.335], [-2.34, 13.878, 20.718], [-0.548, 12.874, 18.01], [-4.21, 14.95, 19.438], [-4.186, 17.082, 20.772], [-2.397, 16.026, 18.072], [4.997, 5.391, 19.404], [4.965, 7.519, 20.74], [6.827, 6.472, 18.064], [3.134, 8.588, 19.378], [3.084, 10.704, 20.73], [4.971, 9.686, 18.086], [1.293, 11.795, 19.347], [1.285, 13.904, 20.728], [3.157, 12.91, 18.104], [-0.528, 14.98, 19.374], [-0.521, 17.101, 20.738], [1.331, 16.077, 18.085], [8.68, 5.428, 19.408], [8.67, 7.56, 20.738], [10.54, 6.465, 18.079], [6.807, 8.595, 19.409], [6.794, 10.7, 20.781], [8.627, 9.663, 18.079], [4.954, 11.79, 19.456], [4.949, 13.909, 20.83], [6.793, 12.872, 18.188], [3.145, 15.005, 19.457], [3.143, 17.155, 20.781], [5.025, 16.051, 18.188], [12.375, 5.43, 19.447], [12.366, 7.59, 20.72], [14.239, 6.428, 18.088], [10.511, 8.608, 19.37], [10.535, 10.72, 20.717], [12.346, 9.644, 18.003], [8.651, 11.774, 19.444], [8.702, 13.883, 20.818], [10.455, 12.833, 18.084], [6.831, 14.976, 19.532], [6.845, 17.141, 20.82], [8.661, 15.999, 18.176], [0.052, -0.01, 14.932], [4.018, 1.039, 14.986], [1.138, 3.982, 14.932], [-1.763, 6.884, 14.988], [-4.528, 9.829, 14.976], [7.942, 1.958, 14.966], [5.117, 4.943, 14.932], [2.277, 7.846, 14.967], [-0.556, 10.796, 15.035], [11.864, 2.92, 14.928], [9.033, 5.878, 14.935], [6.272, 8.806, 14.933], [3.437, 11.712, 14.978], [1.727, 1.662, 13.621], [5.691, 2.64, 13.597], [2.842, 5.58, 13.58], [-0.013, 8.506, 13.664], [-2.816, 11.474, 13.666], [9.623, 3.592, 13.582], [6.807, 6.544, 13.547], [3.987, 9.462, 13.597], [1.152, 12.416, 13.658], [-1.157, 4.59, 13.624], [-3.991, 7.533, 13.609], [7.958, 10.468, 13.59], [12.485, 0.63, 13.621], [-0.56, 2.295, 12.288], [3.424, 3.285, 12.257], [0.547, 6.224, 12.289], [-2.274, 9.184, 12.321], [-5.076, 12.132, 12.294], [7.381, 4.259, 12.222], [4.541, 7.192, 12.222], [1.699, 10.123, 12.312], [6.266, 0.33, 12.312], [11.323, 5.248, 12.266], [8.502, 8.192, 12.232], [5.679, 11.112, 12.262], [10.216, 1.286, 12.286], [0.0, 0.0, 9.686], [3.968, 0.982, 9.686], [1.134, 3.927, 9.686], [-1.7, 6.872, 9.686], [-4.535, 9.818, 9.686], [7.936, 1.964, 9.686], [5.102, 4.909, 9.686], [2.267, 7.854, 9.686], [-0.567, 10.8, 9.686], [11.904, 2.945, 9.686], [9.069, 5.891, 9.686], [6.235, 8.836, 9.686], [3.401, 11.782, 9.686], [1.7, 1.636, 8.356], [5.668, 2.618, 8.356], [2.834, 5.564, 8.356], [0.0, 8.509, 8.356], [-2.834, 11.454, 8.356], [9.636, 3.6, 8.356], [6.802, 6.545, 8.356], [3.968, 9.491, 8.356], [1.134, 12.436, 8.356], [-1.134, 4.582, 8.356], [-3.968, 7.527, 8.356], [7.936, 10.472, 8.356], [12.47, 0.654, 8.356], [-0.567, 2.291, 7.0], [3.401, 3.273, 7.0], [0.567, 6.218, 7.0], [-2.267, 9.163, 7.0], [-5.102, 12.109, 7.0], [7.369, 4.254, 7.0], [4.535, 7.2, 7.0], [1.7, 10.145, 7.0], [6.235, 0.327, 7.0], [11.337, 5.236, 7.0], [8.503, 8.182, 7.0], [5.668, 11.127, 7.0], [10.203, 1.309, 7.0]]}, "structure_after_dft": {"cell_A": [[14.738, 0.0, 0.0], [-7.369, 12.763, 0.0], [0.0, 0.0, 27.83]], "symbols": ["Pt", "Se", "Se", "Pt", "Se", "Se", "Pt", "Se", "Se", "Pt", "Se", "Se", "Pt", "Se", "Se", "Pt", "Se", "Se", "Pt", "Se", "Se", "Pt", "Se", "Se", "Pt", "Se", "Se", "Pt", "Se", "Se", "Pt", "Se", "Se", "Pt", "Se", "Se", "Pt", "Se", "Se", "Pt", "Se", "Se", "Pt", "Se", "Se", "Pt", "Se", "Se", "Te", "Te", "Te", "Te", "Te", "Te", "Te", "Te", "Te", "Te", "Te", "Te", "Te", "Pd", "Pd", "Pd", "Pd", "Pd", "Pd", "Pd", "Pd", "Pd", "Pd", "Pd", "Pd", "Pd", "Te", "Te", "Te", "Te", "Te", "Te", "Te", "Te", "Te", "Te", "Te", "Te", "Te", "Te", "Te", "Te", "Te", "Te", "Te", "Te", "Te", "Te", "Te", "Te", "Te", "Te", "Pd", "Pd", "Pd", "Pd", "Pd", "Pd", "Pd", "Pd", "Pd", "Pd", "Pd", "Pd", "Pd", "Te", "Te", "Te", "Te", "Te", "Te", "Te", "Te", "Te", "Te", "Te", "Te", "Te"], "positions_A": [[1.31, 5.397, 19.429], [1.287, 7.548, 20.698], [3.15, 6.438, 18.073], [-0.54, 8.598, 19.328], [-0.546, 10.719, 20.645], [1.316, 9.659, 18.002], [-2.384, 11.78, 19.33], [-2.353, 13.88, 20.7], [-0.544, 12.87, 18.006], [-4.217, 14.96, 19.428], [-4.201, 17.087, 20.756], [-2.394, 16.034, 18.072], [4.989, 5.395, 19.405], [4.962, 7.524, 20.729], [6.825, 6.47, 18.072], [3.132, 8.59, 19.37], [3.092, 10.706, 20.708], [4.98, 9.676, 18.081], [1.292, 11.788, 19.34], [1.284, 13.898, 20.711], [3.16, 12.891, 18.092], [-0.536, 14.976, 19.374], [-0.53, 17.097, 20.73], [1.324, 16.064, 18.084], [8.672, 5.418, 19.409], [8.67, 7.554, 20.728], [10.522, 6.46, 18.073], [6.812, 8.595, 19.409], [6.8, 10.705, 20.765], [8.633, 9.666, 18.076], [4.964, 11.786, 19.442], [4.956, 13.907, 20.802], [6.804, 12.868, 18.165], [3.14, 14.991, 19.446], [3.142, 17.142, 20.764], [5.01, 16.042, 18.165], [12.362, 5.42, 19.43], [12.363, 7.577, 20.695], [14.218, 6.43, 18.073], [10.508, 8.603, 19.365], [10.533, 10.719, 20.698], [12.34, 9.648, 17.997], [8.658, 11.778, 19.435], [8.694, 13.89, 20.792], [10.467, 12.845, 18.074], [6.827, 14.976, 19.505], [6.836, 17.134, 20.79], [8.659, 16.01, 18.155], [0.034, -0.008, 14.852], [4.004, 1.034, 14.899], [1.133, 3.961, 14.854], [-1.759, 6.872, 14.902], [-4.542, 9.828, 14.9], [7.947, 1.967, 14.894], [5.124, 4.938, 14.867], [2.272, 7.832, 14.899], [-0.561, 10.794, 14.95], [11.875, 2.927, 14.851], [9.028, 5.891, 14.868], [6.257, 8.797, 14.867], [3.434, 11.724, 14.896], [1.719, 1.649, 13.541], [5.688, 2.632, 13.534], [2.844, 5.569, 13.521], [-0.009, 8.504, 13.59], [-2.823, 11.464, 13.59], [9.624, 3.601, 13.522], [6.803, 6.543, 13.484], [3.975, 9.464, 13.539], [1.143, 12.421, 13.589], [-1.15, 4.588, 13.542], [-3.989, 7.534, 13.541], [7.942, 10.462, 13.527], [12.476, 0.636, 13.541], [-0.564, 2.29, 12.225], [3.424, 3.278, 12.201], [0.557, 6.227, 12.231], [-2.27, 9.176, 12.256], [-5.081, 12.113, 12.234], [7.373, 4.252, 12.167], [4.534, 7.193, 12.168], [1.694, 10.127, 12.254], [6.255, 0.322, 12.252], [11.321, 5.249, 12.207], [8.502, 8.185, 12.174], [5.668, 11.104, 12.208], [10.2, 1.29, 12.231], [0.0, 0.0, 9.762], [3.968, 0.982, 9.762], [1.134, 3.927, 9.762], [-1.7, 6.872, 9.762], [-4.535, 9.818, 9.762], [7.936, 1.964, 9.762], [5.102, 4.909, 9.762], [2.267, 7.854, 9.762], [-0.567, 10.8, 9.762], [11.904, 2.945, 9.762], [9.069, 5.891, 9.762], [6.235, 8.836, 9.762], [3.401, 11.782, 9.762], [1.7, 1.636, 8.437], [5.668, 2.618, 8.437], [2.834, 5.564, 8.437], [0.0, 8.509, 8.437], [-2.834, 11.454, 8.437], [9.636, 3.6, 8.437], [6.802, 6.545, 8.437], [3.968, 9.491, 8.437], [1.134, 12.436, 8.437], [-1.134, 4.582, 8.437], [-3.968, 7.527, 8.437], [7.936, 10.472, 8.437], [12.47, 0.654, 8.437], [-0.567, 2.291, 7.083], [3.401, 3.273, 7.083], [0.567, 6.218, 7.083], [-2.267, 9.163, 7.083], [-5.102, 12.109, 7.083], [7.369, 4.254, 7.083], [4.535, 7.2, 7.083], [1.7, 10.145, 7.083], [6.235, 0.327, 7.083], [11.337, 5.236, 7.083], [8.503, 8.182, 7.083], [5.668, 11.127, 7.083], [10.203, 1.309, 7.083]]}}, {"contact_thickness": "2 layers", "contact_strains": [-0.0086, -0.0086], "area_A2": 223.37, "weight": 0.52, "values": {"electron_barrier_eV": 0.739, "hole_barrier_eV": 1.002, "work_function_of_slab_underside_eV": 4.795, "vacuum_level_change_on_adding_sheet_eV": 0.07, "rigid_work_of_separation_J_per_m2": 0.29, "spacing_between_outer_planes_A": 3.28}, "largest_force_eV_per_A": 0.01, "structure_from_learned_potential": {"cell_A": [[-1.842, -15.954, 0.0], [12.896, -9.572, 0.0], [0.0, 0.0, 28.039]], "symbols": ["Pt", "Se", "Se", "Pt", "Se", "Se", "Pt", "Se", "Se", "Pt", "Se", "Se", "Pt", "Se", "Se", "Pt", "Se", "Se", "Pt", "Se", "Se", "Pt", "Se", "Se", "Pt", "Se", "Se", "Pt", "Se", "Se", "Pt", "Se", "Se", "Pt", "Se", "Se", "Pt", "Se", "Se", "Pt", "Se", "Se", "Pt", "Se", "Se", "Pt", "Se", "Se", "Pt", "Se", "Se", "Pt", "Se", "Se", "Pt", "Se", "Se", "Te", "Te", "Te", "Te", "Te", "Te", "Te", "Te", "Te", "Te", "Te", "Te", "Te", "Te", "Te", "Te", "Pd", "Pd", "Pd", "Pd", "Pd", "Pd", "Pd", "Pd", "Pd", "Pd", "Pd", "Pd", "Pd", "Pd", "Pd", "Pd", "Te", "Te", "Te", "Te", "Te", "Te", "Te", "Te", "Te", "Te", "Te", "Te", "Te", "Te", "Te", "Te", "Te", "Te", "Te", "Te", "Te", "Te", "Te", "Te", "Te", "Te", "Te", "Te", "Te", "Te", "Te", "Te", "Pd", "Pd", "Pd", "Pd", "Pd", "Pd", "Pd", "Pd", "Pd", "Pd", "Pd", "Pd", "Pd", "Pd", "Pd", "Pd", "Te", "Te", "Te", "Te", "Te", "Te", "Te", "Te", "Te", "Te", "Te", "Te", "Te", "Te", "Te", "Te"], "positions_A": [[4.595, -32.47, 19.7], [4.608, -30.339, 21.038], [6.431, -31.413, 18.402], [2.775, -29.268, 19.693], [2.77, -27.138, 21.037], [4.63, -28.202, 18.382], [0.918, -26.09, 19.699], [0.912, -23.963, 21.038], [2.743, -25.028, 18.372], [10.139, -35.655, 19.688], [10.136, -33.53, 21.025], [11.983, -34.594, 18.358], [8.296, -32.469, 19.687], [8.307, -30.349, 21.037], [10.133, -31.396, 18.356], [6.459, -29.277, 19.705], [6.445, -27.144, 21.033], [8.31, -28.229, 18.371], [4.61, -26.076, 19.688], [4.618, -23.953, 21.032], [6.452, -25.02, 18.343], [2.764, -22.899, 19.704], [2.768, -20.766, 21.038], [4.607, -21.851, 18.379], [0.93, -19.688, 19.7], [0.927, -17.55, 21.026], [2.785, -18.652, 18.357], [11.976, -32.466, 19.688], [11.99, -30.338, 21.038], [13.822, -31.381, 18.404], [10.145, -29.278, 19.698], [10.127, -27.151, 21.037], [11.978, -28.205, 18.361], [8.287, -26.09, 19.688], [8.292, -23.966, 21.033], [10.116, -25.009, 18.382], [6.46, -22.897, 19.687], [6.46, -20.773, 21.037], [8.3, -21.805, 18.372], [4.612, -19.713, 19.693], [4.586, -17.586, 21.027], [6.445, -18.642, 18.36], [2.767, -16.512, 19.667], [2.788, -14.399, 21.027], [4.611, -15.425, 18.358], [0.936, -13.332, 19.701], [0.919, -11.205, 21.039], [2.772, -12.259, 18.36], [11.969, -26.082, 19.692], [11.979, -23.958, 21.038], [13.8, -25.029, 18.355], [10.134, -22.888, 19.706], [10.138, -20.751, 21.038], [11.996, -21.843, 18.403], [8.293, -19.693, 19.698], [8.288, -17.564, 21.038], [10.134, -18.644, 18.356], [8.279, -19.152, 15.179], [5.094, -16.792, 15.207], [1.875, -14.314, 15.21], [-1.412, -11.94, 15.158], [8.793, -15.122, 15.16], [5.484, -12.764, 15.173], [2.327, -10.372, 15.177], [-0.914, -7.973, 15.231], [9.205, -11.164, 15.195], [5.998, -8.752, 15.198], [2.774, -6.419, 15.156], [-0.46, -3.965, 15.178], [9.687, -7.189, 15.196], [6.474, -4.737, 15.174], [3.181, -2.384, 15.209], [0.034, -0.031, 15.171], [9.684, -17.281, 13.81], [6.451, -14.893, 13.815], [3.22, -12.488, 13.752], [0.005, -10.089, 13.805], [10.143, -13.269, 13.767], [6.902, -10.897, 13.81], [3.704, -8.518, 13.769], [0.456, -6.115, 13.806], [10.604, -9.31, 13.805], [7.378, -6.897, 13.807], [4.144, -4.509, 13.814], [0.926, -2.131, 13.754], [9.196, -21.271, 13.772], [6.001, -18.87, 13.752], [2.768, -16.48, 13.849], [-0.448, -14.083, 13.813], [7.393, -16.997, 12.41], [4.149, -14.639, 12.44], [0.906, -12.216, 12.407], [10.597, -19.406, 12.431], [7.82, -13.023, 12.427], [4.624, -10.638, 12.379], [1.389, -8.235, 12.427], [11.056, -15.416, 12.428], [8.294, -9.034, 12.458], [5.078, -6.628, 12.426], [1.851, -4.27, 12.41], [11.521, -11.413, 12.376], [6.902, -21.007, 12.378], [3.673, -18.595, 12.439], [0.484, -16.205, 12.441], [10.146, -23.403, 12.426], [8.29, -19.145, 9.77], [5.066, -16.752, 9.77], [1.842, -14.359, 9.77], [-1.382, -11.966, 9.77], [8.751, -15.156, 9.77], [5.527, -12.763, 9.77], [2.303, -10.37, 9.77], [-0.921, -7.977, 9.77], [9.211, -11.168, 9.77], [5.987, -8.775, 9.77], [2.763, -6.382, 9.77], [-0.461, -3.988, 9.77], [9.672, -7.179, 9.77], [6.448, -4.786, 9.77], [3.224, -2.393, 9.77], [0.0, 0.0, 9.77], [9.672, -17.284, 8.4], [6.448, -14.89, 8.4], [3.224, -12.497, 8.4], [0.0, -10.104, 8.4], [10.132, -13.295, 8.4], [6.908, -10.902, 8.4], [3.684, -8.509, 8.4], [0.461, -6.116, 8.4], [10.593, -9.307, 8.4], [7.369, -6.913, 8.4], [4.145, -4.52, 8.4], [0.921, -2.127, 8.4], [9.211, -21.272, 8.4], [5.987, -18.879, 8.4], [2.763, -16.486, 8.4], [-0.461, -14.093, 8.4], [7.369, -17.018, 7.0], [4.145, -14.625, 7.0], [0.921, -12.232, 7.0], [10.593, -19.411, 7.0], [7.829, -13.029, 7.0], [4.606, -10.636, 7.0], [1.382, -8.243, 7.0], [11.053, -15.422, 7.0], [8.29, -9.041, 7.0], [5.066, -6.648, 7.0], [1.842, -4.254, 7.0], [11.514, -11.434, 7.0], [6.908, -21.006, 7.0], [3.684, -18.613, 7.0], [0.461, -16.22, 7.0], [10.132, -23.399, 7.0]]}, "structure_after_dft": {"cell_A": [[-1.842, -15.954, 0.0], [12.896, -9.572, 0.0], [0.0, 0.0, 28.039]], "symbols": ["Pt", "Se", "Se", "Pt", "Se", "Se", "Pt", "Se", "Se", "Pt", "Se", "Se", "Pt", "Se", "Se", "Pt", "Se", "Se", "Pt", "Se", "Se", "Pt", "Se", "Se", "Pt", "Se", "Se", "Pt", "Se", "Se", "Pt", "Se", "Se", "Pt", "Se", "Se", "Pt", "Se", "Se", "Pt", "Se", "Se", "Pt", "Se", "Se", "Pt", "Se", "Se", "Pt", "Se", "Se", "Pt", "Se", "Se", "Pt", "Se", "Se", "Te", "Te", "Te", "Te", "Te", "Te", "Te", "Te", "Te", "Te", "Te", "Te", "Te", "Te", "Te", "Te", "Pd", "Pd", "Pd", "Pd", "Pd", "Pd", "Pd", "Pd", "Pd", "Pd", "Pd", "Pd", "Pd", "Pd", "Pd", "Pd", "Te", "Te", "Te", "Te", "Te", "Te", "Te", "Te", "Te", "Te", "Te", "Te", "Te", "Te", "Te", "Te", "Te", "Te", "Te", "Te", "Te", "Te", "Te", "Te", "Te", "Te", "Te", "Te", "Te", "Te", "Te", "Te", "Pd", "Pd", "Pd", "Pd", "Pd", "Pd", "Pd", "Pd", "Pd", "Pd", "Pd", "Pd", "Pd", "Pd", "Pd", "Pd", "Te", "Te", "Te", "Te", "Te", "Te", "Te", "Te", "Te", "Te", "Te", "Te", "Te", "Te", "Te", "Te"], "positions_A": [[4.595, -32.473, 19.71], [4.606, -30.342, 21.038], [6.432, -31.412, 18.402], [2.771, -29.272, 19.703], [2.77, -27.139, 21.033], [4.622, -28.21, 18.384], [0.916, -26.091, 19.705], [0.91, -23.964, 21.035], [2.743, -25.024, 18.375], [10.134, -35.658, 19.694], [10.133, -33.533, 21.017], [11.979, -34.598, 18.363], [8.293, -32.47, 19.694], [8.302, -30.35, 21.034], [10.134, -31.4, 18.362], [6.454, -29.279, 19.712], [6.441, -27.143, 21.022], [8.303, -28.232, 18.375], [4.606, -26.078, 19.688], [4.618, -23.957, 21.022], [6.45, -25.023, 18.346], [2.762, -22.9, 19.712], [2.764, -20.768, 21.038], [4.604, -21.848, 18.383], [0.924, -19.693, 19.71], [0.925, -17.556, 21.026], [2.776, -18.653, 18.368], [11.973, -32.469, 19.695], [11.984, -30.344, 21.036], [13.821, -31.387, 18.404], [10.14, -29.281, 19.705], [10.122, -27.151, 21.033], [11.976, -28.208, 18.372], [8.284, -26.092, 19.689], [8.288, -23.97, 21.023], [10.121, -25.013, 18.384], [6.457, -22.899, 19.688], [6.456, -20.779, 21.033], [8.302, -21.813, 18.376], [4.608, -19.714, 19.703], [4.586, -17.587, 21.026], [6.443, -18.645, 18.373], [2.765, -16.515, 19.68], [2.783, -14.4, 21.026], [4.611, -15.435, 18.369], [0.933, -13.332, 19.71], [0.915, -11.202, 21.036], [2.77, -12.262, 18.372], [11.968, -26.084, 19.702], [11.978, -23.96, 21.038], [13.803, -25.028, 18.368], [10.132, -22.892, 19.712], [10.136, -20.756, 21.034], [11.99, -21.845, 18.402], [8.291, -19.697, 19.705], [8.291, -17.568, 21.035], [10.13, -18.644, 18.362], [8.274, -19.151, 15.1], [5.089, -16.789, 15.112], [1.865, -14.32, 15.114], [-1.413, -11.951, 15.067], [8.778, -15.13, 15.067], [5.487, -12.769, 15.086], [2.318, -10.381, 15.099], [-0.919, -7.976, 15.13], [9.202, -11.169, 15.105], [5.993, -8.762, 15.106], [2.77, -6.414, 15.065], [-0.459, -3.97, 15.099], [9.679, -7.189, 15.104], [6.463, -4.748, 15.088], [3.182, -2.391, 15.114], [0.026, -0.028, 15.085], [9.677, -17.287, 13.718], [6.446, -14.894, 13.715], [3.219, -12.492, 13.675], [0.003, -10.097, 13.716], [10.143, -13.28, 13.687], [6.903, -10.901, 13.717], [3.692, -8.523, 13.689], [0.454, -6.116, 13.715], [10.597, -9.311, 13.715], [7.373, -6.906, 13.716], [4.143, -4.514, 13.715], [0.921, -2.133, 13.676], [9.195, -21.269, 13.69], [5.994, -18.876, 13.675], [2.764, -16.485, 13.748], [-0.454, -14.091, 13.715], [7.382, -17.012, 12.34], [4.141, -14.636, 12.361], [0.912, -12.222, 12.338], [10.594, -19.41, 12.356], [7.825, -13.026, 12.357], [4.615, -10.643, 12.319], [1.383, -8.241, 12.354], [11.053, -15.421, 12.354], [8.291, -9.039, 12.374], [5.071, -6.643, 12.357], [1.841, -4.266, 12.34], [11.518, -11.422, 12.318], [6.898, -21.009, 12.319], [3.678, -18.601, 12.361], [0.474, -16.217, 12.362], [10.134, -23.403, 12.357], [8.29, -19.145, 9.837], [5.066, -16.752, 9.837], [1.842, -14.359, 9.837], [-1.382, -11.966, 9.837], [8.751, -15.156, 9.837], [5.527, -12.763, 9.837], [2.303, -10.37, 9.837], [-0.921, -7.977, 9.837], [9.211, -11.168, 9.837], [5.987, -8.775, 9.837], [2.763, -6.382, 9.837], [-0.461, -3.988, 9.837], [9.672, -7.179, 9.837], [6.448, -4.786, 9.837], [3.224, -2.393, 9.837], [0.0, 0.0, 9.837], [9.672, -17.284, 8.481], [6.448, -14.89, 8.481], [3.224, -12.497, 8.481], [0.0, -10.104, 8.481], [10.132, -13.295, 8.481], [6.908, -10.902, 8.481], [3.684, -8.509, 8.481], [0.461, -6.116, 8.481], [10.593, -9.307, 8.481], [7.369, -6.913, 8.481], [4.145, -4.52, 8.481], [0.921, -2.127, 8.481], [9.211, -21.272, 8.481], [5.987, -18.879, 8.481], [2.763, -16.486, 8.481], [-0.461, -14.093, 8.481], [7.369, -17.018, 7.083], [4.145, -14.625, 7.083], [0.921, -12.232, 7.083], [10.593, -19.411, 7.083], [7.829, -13.029, 7.083], [4.606, -10.636, 7.083], [1.382, -8.243, 7.083], [11.053, -15.422, 7.083], [8.29, -9.041, 7.083], [5.066, -6.648, 7.083], [1.842, -4.254, 7.083], [11.514, -11.434, 7.083], [6.908, -21.006, 7.083], [3.684, -18.613, 7.083], [0.461, -16.22, 7.083], [10.132, -23.399, 7.083]]}}], "notes_on_the_results": {"notes": ["in the first cell, the contact's top layer has distorted, by up to 0.07 Å, as in a charge density wave that fits this cell or by the sheet's pull, while the slab's bottom was held flat, so the barriers and the step in the vacuum level include any change that this makes in the contact"]}, "run_times": ["starting structure from the learned potential PET-MAD, 2 runs (126 to 153 atoms): 37 to 41 s each on 16 vCPUs (AMD EPYC).", "r²SCAN+rVV10 relaxation in our DFT code, 2 runs (126 to 153 atoms): 467 to 2,117 s each on 60 vCPUs (AMD EPYC, Intel Xeon).", "r²SCAN+rVV10 single point in our DFT code, 2 runs (126 to 153 atoms): 346 to 355 s each on 60 vCPUs (AMD EPYC).", "r²SCAN+rVV10 single points on the whole and its two parts in our DFT code, 2 runs (126 to 153 atoms): 340 to 465 s each on 60 vCPUs (AMD EPYC)."]}